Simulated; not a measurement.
{"step": "SiH3SiHSiH3* → SiH3SiH* + SiH3*", "face": "CoSi₂(111)", "about": "Part of a network of reactions for the thermal atomic layer deposition of CoSi2 on itself. The slab was cut from the crystal at rev-vdW-DF2's lattice (a = 5.349 Å), and is 10.7 Å thick, with its lowest 50% of atoms held and Si outermost. In rev-vdW-DF2 it had the lowest surface energy of 18 endings of 9 low-index faces that aren't polar, each in its smallest cell, at chemical potentials midway between those of the film's equilibria with its two neighbouring solids. In rev-vdW-DF2's tests of this slab with Cl, CO and an adatom, a finer k-mesh than the energies' moved an energy of adsorption by up to 0.02 eV (1.6%), a wider cell (where the site was the same) by 0.01 eV (1.2%), and more held layers by 0.09 eV (7.5%), where the percentages are of those energies' mean size.", "method": "Plane-wave PAW DFT in our DFT code. rev-vdW-DF2 made the structures and vibrations, from starts that learned potentials proposed, and r²SCAN+rVV10, optB88-vdW and RPBE are single points on those structures. optB88-vdW is close kin to rev-vdW-DF2, so their agreement shows little, and RPBE has no dispersion, so it binds large fragments too weakly. A star marks what is adsorbed. Each fragment is alone in its cell on a clean face, where a film that grows is crowded and rough. Energies are electronic, with no zero-point energy unless they say so. The slab is Co36Si72, with its lowest 54 atoms held, in a cell of 1.12 nm² by 27.5 Å, with a dipole correction. Its k-mesh is 2×2 shifted for structures and 3×3 shifted for energies, which are extrapolated from a Gaussian smearing of 0.2 eV. Each energy had a search for lower electronic states. rev-vdW-DF2's also tested for a magnet, and the other methods have spin only where it found one. Wavenumbers are with the slab held still, so by the reduced mass the stretch of a bond to one of its atoms is too low, by up to about half where that atom is much the lighter. Reactants and products are each at their lowest found, and apart, from runs that aren't among those timed here. Atoms count as bonded within 1.22 times the sum of their covalent radii plus 0.1 Å, and hollows of different stacking aren't told apart.", "search": "The learned potential PET-MAD began 18 scans and 40 guesses with the bonds half made, and refined the lowest, which it also tried at 24 other places. Another learned potential climbed from 32 copies of the lowest tops. A second search began from a low pose of SiH3SiHSiH3* that DFT had relaxed, and DFT also tried pulling that apart. DFT tried 4 of the lowest paths, and a lower one may exist. Moves between sites and conformers are taken to be faster than the step. One calculator jumped between all these structures, which is the likely cause of any warning on its trajectory's energy.", "known_errors": ["Against 15 barriers of small molecules on Ru, Rh, Ir and NiAl, derived from measurements (three are those of functionals that match molecular beams, one of them RPBE), the mean absolute error was 0.41 eV (46% of the mean size) in rev-vdW-DF2, 0.50 (55%) in r²SCAN+rVV10, 0.35 (39%) in optB88-vdW and 0.16 (18%) in RPBE. On average rev-vdW-DF2 put the 7 from the gas 0.56 eV (77%) too low, the 5 splittings on the surface 0.29 eV (31%) too low and the 3 recombinations 0.28 eV (22%) too high. In rev-vdW-DF2, 29 differences between them of over 0.2 eV (0.87 on average) were 58% off, and 86% had the right sign. So rev-vdW-DF2 missed our pass mark (0.2 eV and 25%, with differences under 50% off and 85% right in sign). RPBE met it. Trends between faces are barely tested. No measured case had a halogen, a precursor or a large ligand, or was on Mo or a silicide.", "A random 162 steps were searched again on PET-MAD alone, about three times as hard and from another seed. In rev-vdW-DF2 its top was over 0.1 eV lower (about 14% of a typical barrier) in 24, and that much higher in 11. Only 10 of the lower ones were converged saddles that lead to the products, and those were at most 0.5 eV lower.", "As a test of the program alone, VASP made r²SCAN+rVV10 single points on the same structures for 1099 steps of smaller fragments without spin. Its barriers differed from our DFT code's by a mean 0.004 eV (0.6% of their mean size), and by at most 0.03."], "outcome": "The top is a saddle that was converged on DFT's forces, with a negative curvature along its mode. DFT relaxations from its two sides gave the structures before and after it. Those could stop at 0.05 eV/Å, so either may be a shelf and no true minimum.", "top_above_the_reactants_eV": {"rev-vdW-DF2": 0.14, "r²SCAN+rVV10": 0.14, "optB88-vdW": 0.12, "RPBE": 0.2, "range": "0.08 eV, 53% of their mean size (0.02 eV without RPBE)"}, "reaction_energy_eV": {"rev-vdW-DF2": -0.28, "r²SCAN+rVV10": -0.19, "optB88-vdW": -0.37, "RPBE": -0.31, "range": "0.18 eV, 63% of their mean size (0.18 eV without RPBE)", "signs": "agree"}, "rates": {"about": "By transition-state theory, at kT/h over the highest in free energy of the top and the two sides, with no tunnelling, diffusion or count of equivalent paths. Where two fragments meet, a constant is per site, and is to be multiplied by both coverages. The adsorbate's atoms vibrate harmonically on a rigid slab, with imaginary modes and those under 50 cm⁻¹ raised to that, which understates the entropy of what is loosely bound.", "°C": [200, 300, 400], "forward": {"rev-vdW-DF2_zero_point_change_to_the_top_eV": 0.0, "rev-vdW-DF2_prefactor_over_the_top_at_300_°C_per_s": "2.9e+12", "log10_rate_constant_per_s": {"rev-vdW-DF2": [11.0, 11.3, 11.5], "r²SCAN+rVV10": [10.9, 11.2, 11.4], "optB88-vdW": [11.2, 11.5, 11.6], "RPBE": [10.4, 10.7, 11.0], "range": [0.8, 0.8, 0.6], "range_without_RPBE": [0.3, 0.3, 0.2]}}, "backward": {"rev-vdW-DF2_zero_point_change_to_the_top_eV": -0.02, "rev-vdW-DF2_prefactor_over_the_top_at_300_°C_per_s": "8.6e+11", "log10_rate_constant_per_s": {"rev-vdW-DF2": [7.8, 8.5, 9.0], "r²SCAN+rVV10": [8.7, 9.2, 9.6], "optB88-vdW": [7.0, 7.9, 8.5], "RPBE": [6.7, 7.6, 8.3], "range": [2.0, 1.6, 1.3], "range_without_RPBE": [1.7, 1.3, 1.1]}}}, "in_rev-vdW-DF2": {"apart": {"SiH3SiHSiH3*": "Si to 1 Co and 1 Si (×2); H to 1 Co and 1 Si", "SiH3*": "Si to 1 Co and 3 Si", "SiH3SiH*": "Si to 1 Co and 2 Si"}, "along_the_path": {"before": {"eV_against_the_top_on_the_structures_mesh": -0.14, "parting_Si1–Si5_Å": 2.52, "bonded": "Si to 1 Co and 1 Si (×2); H to 1 Co and 1 Si"}, "top": {"eV_against_the_top_on_the_structures_mesh": 0.0, "parting_Si1–Si5_Å": 3.23, "bonded": "Si to 1 Co and 1 Si; H to 1 Co; Si to 1 Co and 2 Si"}, "after": {"eV_against_the_top_on_the_structures_mesh": -0.01, "parting_Si1–Si5_Å": 3.47, "bonded": "Si to 1 Co and 1 Si; H to 1 Co; Si to 1 Co and 2 Si"}}, "at_the_top": {"bonds_to_the_slab_Å": {"Si1–Si(s)": [2.31], "Si1–Co(s)": [2.37], "H3–Co(s)": [1.59], "Si5–Co(s)": [2.27], "Si5–Si(s)": [2.49, 2.57]}, "own_bonds_Å": {"Si1–H2": 1.49, "Si1–H3": 1.73, "Si1–H4": 1.49, "Si5–H6": 1.5, "Si5–Si7": 2.35, "Si7–H8": 1.49, "Si7–H9": 1.49, "Si7–H10": 1.5}, "bader_charge_e": 0.01, "bader_charges_e": {"Si1": 1.56, "Si5": 0.68, "Si7": 2.02}, "work_function_eV": {"clean": 5.15, "with_it": 4.7}, "d_band_centre_of_the_bonded_atoms_when_clean_eV": -1.26, "largest_move_of_a_slab_atom_Å": 0.33, "wavenumbers_cm-1": "22 61 65 113 116 135 194 252 308 314 447 448 478 482 502 548 596 684 832 885 899 904 1000 1550 2071 2133 2136 2150 2152 2156", "structure_Å": "Si1 0.00 0.00 1.85; H2 1.21 -0.28 2.68; H3 -0.17 -1.53 1.07; H4 -1.24 -0.05 2.68; Si5 1.46 2.87 1.60; H6 0.21 3.49 2.16; Si7 3.03 2.45 3.30; H8 3.41 1.01 3.36; H9 4.26 3.25 2.99; H10 2.47 2.88 4.62; Co(s) -0.02 -0.86 -0.36; Si(s) -0.06 1.47 0.06; Co(s) 1.85 2.49 -0.61; Si(s) 1.89 4.76 0.04"}}, "doubts": ["Some of these results are doubtful; see the notes after them."], "notes_on_the_results": {"doubts": ["SiH3SiHSiH3* is 0.40 eV higher in rev-vdW-DF2 in the lowest pose found with no bond past the usual limit.", "On a rigid slab the saddle has no imaginary mode, so its lowest one is left out of the rates."]}, "run_times": ["a search for a fragment's poses with the learned potential PET-MAD (118 atoms): 792 s on 16 vCPUs (AMD EPYC).", "a search for a step's saddles with the learned potential PET-MAD, 2 runs (118 atoms): 1,198 to 1,470 s each on 16 vCPUs (AMD EPYC).", "rev-vdW-DF2 search for a saddle and its ends in our DFT code, with the learned potential PET-MAD choosing the steps, 5 runs (118 atoms): 422 to 3,340 s each on 16 vCPUs (AMD EPYC, Intel Xeon).", "rev-vdW-DF2 relaxation of a slab in our DFT code (108 atoms): 32 s on 16 vCPUs (AMD EPYC).", "rev-vdW-DF2 single point on a slab in our DFT code, with a search for lower electronic states, 3 runs (108 to 118 atoms): 19 to 436 s each on 16 vCPUs (AMD EPYC, Intel Xeon).", "r²SCAN+rVV10 single point on a slab in our DFT code, with a search for lower electronic states, 2 runs (108 to 118 atoms): 115 to 247 s each on 16 vCPUs (AMD EPYC, Intel Xeon).", "optB88-vdW single point on a slab in our DFT code, with a search for lower electronic states, 2 runs (108 to 118 atoms): 45 to 68 s each on 16 vCPUs (AMD EPYC).", "RPBE single point on a slab in our DFT code, with a search for lower electronic states, 2 runs (108 to 118 atoms): 34 to 68 s each on 16 vCPUs (AMD EPYC, Intel Xeon).", "searches for saddles and their ends with a learned potential, and not DFT (118 atoms): 18 s on one shared H100.", "rev-vdW-DF2 force constants of an adsorbate by finite differences in our DFT code, 2 runs (118 atoms): 438 to 935 s each on 16 vCPUs (AMD EPYC, Intel Xeon)."]}